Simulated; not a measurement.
{"formula": "Cs5CaNi4F15", "space_group": "P6_3/mmc", "property": "refractive index and optical absorption", "method": {"name": "r²SCAN+U by independent particles, moved to HSE06's gap, without excitons, local fields, phonons or spin–orbit coupling", "program": "dft", "known_error": "We have no test on magnets, and in our tests on 54 other crystals with direct gaps over 1.2 eV, it missed the refractive index measured below the gap by 3% on average."}, "notes": ["In a magnet one shift for all transitions is crude, and those within an ion's own shell, which colour many such crystals, are missing.", "The onsets share the error of HSE06's gap. In our tests on 44 magnetic insulators of 3d metals, HSE06 missed the measured gap, mostly an edge of absorption, by 0.7 eV on average, and was usually too wide.", "The remaining notes are on the crystal's structure and ground state.", "In our tests on five chlorides and bromides, the gap in r²SCAN with a U was up to 1.5 eV too narrow. We have tested no fluoride, whose gap may be several eV too narrow.", "r²SCAN+U can choose the wrong magnetic order, or give one to a crystal that really has none."], "caution": "The crystal's structure or ground state is in some doubt; see the notes after the results.", "structure": {"cell": {"a": 6.226, "c": 25.256}, "sites": [["Cs", "2c", "1/3", "2/3", 0.25], ["Cs", "4e", 0, 0, 0.1555], ["Cs", "4f", "1/3", "2/3", 0.058], ["Ca", "2a", 0, 0, 0], ["Ni", "4f", "1/3", "2/3", 0.5913], ["Ni", "4f", "1/3", "2/3", 0.6975], ["F", "6h", 0.8088, 0.6176, 0.25], ["F", "12k", 0.175, 0.35, 0.5498], ["F", "12k", 0.4749, 0.9498, 0.6465]], "relaxed_in": "r²SCAN+U (U = 2.4 eV on Ni)", "starting_structure": "a measured one from the Crystallography Open Database"}, "values": {"refractive_index_at_long_wavelengths": 1.54, "electronic_permittivity": 2.37, "refractive_index_at_589_nm": 1.55, "refractive_index_at_589_nm_by_polarisation": {"across c": 1.55, "along c": 1.56}, "birefringence_at_long_wavelengths": 0.01, "birefringence_at_589_nm": 0.01, "abbe_number": 79, "onset_of_direct_absorption_at_1_per_μm_eV": 6.51, "onset_above_band_gap_eV": 0.18, "onset_of_direct_absorption_at_10_per_μm_eV": 7.91, "direct_absorption_at_589_nm_per_μm": 0, "efficiency_of_an_ideal_solar_cell_0.5_μm_thick_by_direct_absorption_percent": 0.0}, "ground_state": {"method": "r²SCAN+U", "program": "dft", "energy_above_hull_meV_per_atom": 1, "magnetic_order": "ferromagnetic", "kind_of_order_is_decided_in_this_method": false}, "notes_on_the_results": {"notes": ["Every transition is moved up by 1.12 eV, which makes the least direct gap 6.34 eV, as in HSE06. That is also its band gap, to within 0.02 eV.", "The transition across r²SCAN+U's least direct gap, at M, is weak: its Kane energy 2|p|²/m is 0.03 eV, as a mean over polarisations (0.04 across c and 0.02 along c). Several states lie at each end, and the Kane energy is summed over those at one end. The first transition at that point whose mean Kane energy is 1 eV or more lies 1.80 eV higher.", "The polarisations' onsets lie close together: their spread, from where one reaches 1 per μm to where all do, is 0.04 eV.", "Up to 13 eV, the mean ε₂, smoothed by 0.1 eV, has peaks of 0.83 at 8.1 eV and 1.4 at 9.3 eV.", "The remaining notes are on the crystal's structure and ground state.", "The magnetic order is undecided, since the lowest states are too close to rank with confidence."]}, "run_times": {"this_property": ["HSE06 single point with band energies (50 atoms, 9 k-points, bands at 4 k-points, spin-polarised): 1.9 min on 32 vCPUs (Intel Xeon).", "r²SCAN+U single point with independent-particle optics (50 atoms, 72 k-points, 460 bands, k·p interpolation between the k-points, spin-polarised): 8.0 min on 16 vCPUs (Intel Xeon).", "r²SCAN+U single point with independent-particle optics (50 atoms, 72 k-points, 1 k-point for the optics, 153 empty bands, spin-polarised): 2.4 min on 16 vCPUs (AMD EPYC).", "Together these used 3.8 vCPU-hours."]}}